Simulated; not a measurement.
{"formula": "MgTa2O6", "space_group": "P4_2/mnm", "property": "point defect", "of": {"defect": "interstitial Mg"}, "method": {"name": "r²SCAN supercell at one k-point, searched from several starting structures in PBEsol, corrected for its size, and set against HSE06's band edges", "program": "VASP 6.6.1, with our DFT code for the band edges and the permittivity, and pydefect 0.10.1 for the correction", "known_error": "This sort of defect wasn't checked systematically, but donors' levels deeper than 0.1 eV were 0.4 eV from measured ones on average, and anion vacancies' 0.6 eV; formation energies were 0.5 eV off for Schottky and Frenkel pairs, nearly all in halides, and a like calculation of neutral oxygen vacancies was 0.8 eV off."}, "notes": ["Charges from +2 to 0 were calculated, in a supercell of 90 atoms whose images lie 10.3 Å apart. There, at one mean-value k-point, away from Γ, VASP relaxed six defect structures with PBEsol, and then, with r²SCAN, the best at each charge that the defect held. A relaxation stops, often at its first step in the second functional, once it is predicted to gain under 4 meV more in the first or 8 meV in the second, and that gain is counted. One that runs out of steps may have up to 50 meV left. The size correction (after Kumagai and Oba) uses a static permittivity of 31 to 32 by axis.", "Only its likeliest places were calculated, so a lower one may have been missed. Only the nearest neighbours are listed, so longer bonds may be left out. In such a compound of Ta, HSE06's gap may be too wide as well as too narrow, and the levels' depths err with it. The edges' error also passes into the formation energies of charged states, and of those with a shallow or localised carrier.", "The remaining notes are on the crystal's structure and ground state.", "A real form can lie above another if it is made at high pressure or temperature. DFT can also misrank two forms, as r²SCAN puts rutile above anatase, and hcp Co above bcc.", "In a wide-gap oxide of Ti, V, Nb, Ta, Mo or W, the gap in r²SCAN is typically 0 to 15% below the measured edge of absorption, by our tests."], "caution": "Some of these results are doubtful; see the notes after them.", "values": {"host_band_gap_eV": 4.4, "stable_charges": [2, 1, 0], "further_charges_may_be_stable": true, "transition_levels": [{"charges": "+2/+1", "above_valence_band_eV": 3.88, "below_conduction_band_eV": 0.52, "kind": "electron localised at the defect"}, {"charges": "+1/0", "above_valence_band_eV": null, "below_conduction_band_eV": null}], "formation_energy_with_fermi_level_at_valence_band_top_eV": {"+2": -5.73, "+1": -1.85, "0": null}, "formation_energy_with_fermi_level_in_mid_gap_eV": -1.33, "growth_for_these_energies": {"favours_the_defect": "most", "chemical_potentials_from_elements_at_0_K_eV": {"Mg": -1.66}, "in_equilibrium_with": ["elemental Ta", "solid Mg₄Ta₂O₉ from the Materials Project"]}, "opposite_growth": {"chemical_potentials_from_elements_at_0_K_eV": {"Mg": -5.48}, "in_equilibrium_with": ["O₂ gas at 1000 K and 1 bar", "solid Ta₂O₅ (structure by analogy)"], "adds_to_formation_energy_eV": 3.82}, "unpaired_electrons": {"+2": 0, "+1": 1}, "capture_of_a_carrier": {"charge_before": 1, "captures": "hole", "zero_phonon_line_eV": 3.88, "relaxation_energy_eV": 1.15, "mean_phonon_energy_meV": 70, "huang_rhys_factor": 16.4, "classical_barrier_to_nonradiative_capture_eV": 1.61, "emission_peak_if_radiative_eV": 2.73, "emission_width_at_300_K_eV": 0.72}}, "structure": {"cell": {"a": 4.724, "c": 9.191}, "sites": [["Mg", "2a", 0, 0, 0], ["Ta", "4e", 0, 0, 0.3322], ["O", "4f", 0.3106, 0.3106, 0], ["O", "8j", 0.2977, 0.2977, 0.3244]], "relaxed_in": "r²SCAN", "starting_structure": "a measured one from the Crystallography Open Database"}, "ground_state": {"method": "r²SCAN", "program": "our DFT code", "energy_above_hull_meV_per_atom": 6, "magnetic_order": "none"}, "notes_on_the_results": {"notes": ["Aligned by the mean electrostatic potential, HSE06's valence-band top lies 0.72 eV below r²SCAN's, and its conduction-band bottom 0.31 eV above r²SCAN's, whose gap is 3.37 eV with the supercell's settings. These values leave out spin–orbit coupling, which hardly changes the ground state's gap. Unless it is said below, a deep level stays put while those edges move, so its depth changes by that edge's shift.", "At the level (+2/+1) the electron is localised on a pair of Ta that were 3.16 Å apart. Its energy is taken from the orbital that it fills, in the distorted cell with that orbital empty, since r²SCAN would spread it out, and moves with the conduction-band bottom from r²SCAN to HSE06. The level (+1/0) isn't given: a further electron may well be held like the one before it, but this method can't show how deeply. It isn't known whether the defect can turn negative.", "At a charge of +2, it has 6 O at 1.89 to 2.12 Å. At a charge of +1 the defect has the localised electron. It is shared by two Ta, which close from 3.16 to 2.95 Å and hold 40% and 36% of its orbital.", "From its element at 0 K, whatever else that would form, it costs 1.66 eV less.", "At a charge of +1 the defect can capture a hole from the valence-band top, which frees 3.88 eV. The atoms then move, by 2.9 amu^½ Å in mass-weighted distance, and give 1.15 eV to phonons, so the emission peaks at 2.73 eV. Of that relaxation, 0.33 eV is the correction for the cell's size, mostly for the ions' polarisation beyond it. The motion and its forces are only those within the cell. By the forces that set off that motion, the phonons' mean energy is 70 meV, and so the Huang–Rhys factor is 16. That makes the band 0.67 eV wide at half its height in the cold, and 0.72 eV at 300 K. The two states' parabolas cross 1.6 eV up, which is the classical barrier to capture without light. Any error in HSE06's gap passes into these energies. Stiff modes rule the phonons' mean energy, so the Huang–Rhys factor is a lower bound. The hole is taken from its band's edge, though by this method it first traps itself in this crystal, by 0.43 eV, which would lower the zero-phonon line by as much. In our tests in GaN, this method's emission peaks were 0.15 to 0.9 eV too low.", "By this method an electron also traps itself in the perfect crystal, by 0.30 eV, so no more than the rest of its depth binds it to the defect.", "These numbers aren't settled, and are only for information. With the Fermi level at the valence-band top, the formation energy came out at 2.53 eV or less at a charge of 0. A bound isn't a run's energy, but that of the next charge with a weakly bound carrier added.", "O₂ is taken as no richer than at 1000 K and 1 bar, and all else is at 0 K. With the Fermi level less than 2.87 eV above the valence-band top its energy is below zero, so it would form until it had pushed the Fermi level back.", "The remaining notes are on the crystal's structure and ground state.", "The crystal lies 6 meV per atom above another structure of this formula, one built by analogy with a form of CdTa₂O₆, in space group Pbcn."]}, "run_times": {"this_property": ["Our DFT code, r²SCAN single point (18 atoms, 75 k-points): 5 s on 4 vCPUs (Intel Xeon 6975P-C).", "Our DFT code, HSE06 single point with band energies (18 atoms, 32 k-points, bands at 1 k-point): 23 s on 16 vCPUs (AMD EPYC).", "Our DFT code, r²SCAN single point with band energies (18 atoms, 108 k-points, bands at 4 k-points): 11 s on 4 vCPUs (AMD EPYC).", "Our DFT code, r²SCAN DFPT Γ-point phonons, permittivity and Born charges with their ground state (18 atoms, 75 k-points, further k-points of its own for the field's response): 22 s on 16 vCPUs (AMD EPYC).", "pydefect, finite-size charge corrections, 8 runs: 2 to 3 s each on 4 vCPUs, summing to 19 s.", "Its runs, timed or not, include those on the perfect crystal, and any on an element, but not those behind its hull of competing phases."]}}